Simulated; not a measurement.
{"layers_of": "RhCp", "formula": "RhC5H5", "series": "Only the coverage changes.", "abbreviations": {"Cp": "cyclopentadienyl, C5H5"}, "face": "Rh(211)", "about": "Part of a network of reactions for the thermal atomic layer deposition of Rh on itself. The slab was cut from the crystal at rev-vdW-DF2's lattice (a = 3.811 Å), and is 8.4 Å thick, with its lowest 50% of atoms held. It has (111) terraces three atoms wide, between (100) steps. In rev-vdW-DF2's tests of this slab with Cl, CO and an adatom, a finer k-mesh than the energies' moved an energy of adsorption by up to 0.02 eV (1.3%), a wider cell (where the site was the same) by 0.006 eV (0.4%), and more held layers by 0.03 eV (1.7%), where the percentages are of those energies' mean size. The clean slab has no moment in rev-vdW-DF2, but r²SCAN+rVV10 has a magnetic state that is 2 meV an atom lower, which isn't used.", "method": "Plane-wave PAW DFT in our DFT code. rev-vdW-DF2 made the structures and vibrations, from starts that learned potentials proposed, and r²SCAN+rVV10, optB88-vdW and RPBE are single points on those structures. optB88-vdW is close kin to rev-vdW-DF2, so their agreement shows little. RPBE has no dispersion, so it binds large fragments too weakly, to the slab and to each other. A star marks what is adsorbed. Energies are electronic, with no zero-point energy unless they say so. PET-MAD ran with D3 dispersion. The slab is Rh120, with its lowest 60 atoms held, in a cell of 1.78 nm² by 27.5 Å, with a dipole correction. Its k-mesh is 2×2 shifted for structures and 2×2 shifted for energies, which are extrapolated from a Gaussian smearing of 0.2 eV. Each energy had a search for lower electronic states. rev-vdW-DF2's also tested for a magnet, and the other methods have spin only where it found one. Each layer is the lowest that was found with every copy whole and touching the slab, and with no atom of the slab over about 1.8 Å from its site. It has to repeat with the cell, so an order that doesn't fit is missed. Copies may not come within bonding distance, of about 1.25 single bonds, except by metal, Si or B atoms, or as bare P. Nothing here tests a layer against breaking up, or against a compound of the film. The cell holds only a few copies, and some counts can't pack evenly in it. So where the binding jumps, and by how much, depends on the cell as well as on the ligand. ", "known_errors": ["Against 9 binding energies of H, O and small molecules on Ru, Rh and Ir, derived from measurements, the mean absolute error was 0.33 eV (29% of the mean size) in rev-vdW-DF2, 0.49 (43%) in r²SCAN+rVV10, 0.33 (29%) in optB88-vdW and 0.29 (25%) in RPBE. In rev-vdW-DF2, all of them were too strong. RPBE's error is mostly that of NH₃ and two alkanes, which it binds too weakly or not at all. In rev-vdW-DF2, 7 differences between them of over 0.2 eV (0.61 on average) were 25% off, and 100% had the right sign. So rev-vdW-DF2 missed our pass mark (0.2 eV and 25%, with differences under 50% off and 85% right in sign). Trends between faces are barely tested. No measured case had a halogen, a precursor or a large ligand, or was on Mo or a compound.", "Against the 7 densest layers seen in vacuum on Ru and Rh, the mean absolute error was 0.10 of a layer (17% of the mean size) in rev-vdW-DF2, 0.14 (23%) in r²SCAN+rVV10, 0.10 (17%) in optB88-vdW and 0.08 (14%) in RPBE. Ours end where one more molecule binds by under 30 kT, partly at assumed temperatures, and Cl's and Br's were 56% and 31% too dense in rev-vdW-DF2, though slow sticking may limit the measured ones. Against 2 measured falls of binding with coverage on Ru, the mean absolute error was 0.18 eV (41% of the mean size) in rev-vdW-DF2, 0.15 (34%) in r²SCAN+rVV10, 0.18 (40%) in optB88-vdW and 0.07 (16%) in RPBE. So rev-vdW-DF2 met our pass mark (20% in the layers, and 0.2 eV and 50% in the falls). No measured case was of a large ligand, or on Mo or a compound.", "For 42 random fragments and faces, a search twice as long from another seed differed by 0.010 eV a copy on average over 216 counts (4% of their mean change with coverage), and 0.24 at worst, where no atom of the slab had moved by over 0.8 Å. Where one had, it was 0.037 eV a copy on average over 69 counts (11% of their mean change with coverage), and 0.23 at worst.", "In 54 random cases with no spin in the narrower cells, VASP's r²SCAN+rVV10 gave the changes in a copy's mean energy with coverage within 0.011 eV of this program's on average (2.4% of their mean size), and 0.05 eV at worst."], "search": "At each count the learned potential PET-MAD began 48 to 96 relaxations, of ordered and random arrangements and of changes to the lowest. Another learned potential also ranked the lowest, with short anneals. DFT relaxed up to 4 of each count, and a lower one may exist.", "reaction": "Rh(solid) + 5 CH4(g) → Rh(Cp)* + 7.5 H2(g)", "how_to_read": "A further copy's energy is the mean for those added since the row before. Structures have z from the clean slab's highest atom, and leave out H. Distances between copies leave out H.", "clean_face_in_rev-vdW-DF2": {"sides_Å": [[13.48, 0.0], [-2.7, 13.2]], "repeats_of_its_smallest_cell": 10, "work_function_eV": 5.14, "highest_atoms_Å": "Rh 2.42 10.12 -2.24; Rh 8.89 11.44 -2.24; Rh 2.96 7.48 -2.24; Rh 9.43 8.80 -2.24; Rh 3.50 4.84 -2.24; Rh 9.97 6.16 -2.24; Rh 4.04 2.20 -2.24; Rh 10.51 3.52 -2.24; Rh 1.88 12.76 -2.24; Rh 11.05 0.88 -2.24; Rh -2.16 10.57 -1.38; Rh 4.31 11.89 -1.38; Rh -1.62 7.93 -1.38; Rh 4.85 9.25 -1.38; Rh -1.08 5.28 -1.37; Rh 5.39 6.61 -1.38; Rh -0.54 2.64 -1.38; Rh 5.93 3.96 -1.38; Rh 0.00 0.00 -1.38; Rh 6.47 1.32 -1.38; Rh 0.26 9.68 -0.72; Rh 6.73 11.00 -0.72; Rh 0.80 7.04 -0.72; Rh 7.26 8.36 -0.72; Rh 1.33 4.40 -0.72; Rh 7.80 5.72 -0.72; Rh 1.87 1.76 -0.72; Rh 8.34 3.08 -0.72; Rh -0.28 12.32 -0.72; Rh 8.88 0.44 -0.72; Rh 2.10 11.43 0.00; Rh 8.56 12.75 0.00; Rh 2.64 8.79 0.00; Rh 9.10 10.11 0.00; Rh 3.18 6.15 0.00; Rh 9.64 7.47 0.00; Rh 3.71 3.51 0.00; Rh 10.18 4.83 0.00; Rh 4.25 0.87 0.00; Rh 10.72 2.19 0.00"}, "layers": [{"copies": 1, "per_nm²": 0.6, "each_further_copy_eV": {"rev-vdW-DF2": 4.09, "r²SCAN+rVV10": 4.55, "optB88-vdW": 4.1, "RPBE": 5.56, "range": "1.47 eV, 32% of their mean size (0.46 eV without RPBE)", "signs": "agree"}, "in_rev-vdW-DF2": {"copies_by_their_bonds": {"Rh to 5 Rh": 1}, "bonds_to_the_slab_Å": {"Rh–Rh": "2.61 to 2.74"}, "mean_bader_charge_e": 0.24, "work_function_eV": 4.62, "largest_move_of_a_slab_atom_Å": 0.04, "structure_Å": "Rh -1.42 6.59 0.87; C 0.12 6.83 2.46; C -0.86 7.86 2.60; C -2.12 7.24 2.86; C -1.92 5.82 2.88; C -0.53 5.56 2.63"}}, {"copies": 2, "per_nm²": 1.1, "each_further_copy_eV": {"rev-vdW-DF2": 3.85, "r²SCAN+rVV10": 4.28, "optB88-vdW": 3.9, "RPBE": 5.55, "range": "1.70 eV, 39% of their mean size (0.43 eV without RPBE)", "signs": "agree"}, "mean_of_all_copies_eV": {"rev-vdW-DF2": 3.97, "r²SCAN+rVV10": 4.41, "optB88-vdW": 4.0, "RPBE": 5.55}, "in_rev-vdW-DF2": {"copies_by_their_bonds": {"Rh to 5 Rh": 1, "C to 1 Rh (×4); Rh to 5 Rh": 1}, "bonds_to_the_slab_Å": {"C–Rh": "2.19 to 2.24", "Rh–Rh": "2.54 to 2.74"}, "to_the_nearest_other_copy_Å": "4.51", "mean_bader_charge_e": 0.06, "work_function_eV": 4.25, "largest_move_of_a_slab_atom_Å": 0.16, "structure_Å": "Rh 5.59 5.26 0.87; C 6.09 6.51 2.64; C 4.86 5.82 2.88; C 5.13 4.41 2.86; C 6.52 4.23 2.60; C 7.12 5.53 2.47; Rh 11.03 11.89 0.72; C 10.03 11.69 2.55; C 8.96 12.67 2.35; C 7.75 11.97 2.01; C 8.06 10.52 2.01; C 9.44 10.36 2.35"}}, {"copies": 3, "per_nm²": 1.7, "each_further_copy_eV": {"rev-vdW-DF2": 4.39, "r²SCAN+rVV10": 4.93, "optB88-vdW": 4.45, "RPBE": 6.56, "range": "2.17 eV, 43% of their mean size (0.54 eV without RPBE)", "signs": "agree"}, "mean_of_all_copies_eV": {"rev-vdW-DF2": 4.11, "r²SCAN+rVV10": 4.59, "optB88-vdW": 4.15, "RPBE": 5.89}, "in_rev-vdW-DF2": {"copies_by_their_bonds": {"C to 1 Rh; C to 2 Rh; H to 1 Rh; Rh to 5 Rh": 1, "C to 1 Rh (×3); Rh to 5 Rh": 1, "C to 1 Rh (×3); Rh to 3 Rh": 1}, "bonds_to_the_slab_Å": {"C–Rh": "2.15 to 2.28", "H–Rh": "1.92", "Rh–Rh": "2.56 to 2.81"}, "to_the_nearest_other_copy_Å": "2.63 to 2.71", "contacts_of_bonding_length_between_copies": {"Rh–Rh": 3}, "mean_bader_charge_e": -0.12, "work_function_eV": 4.14, "largest_move_of_a_slab_atom_Å": 0.19, "structure_Å": "Rh 11.03 11.76 0.89; C 11.33 9.84 1.95; C 10.90 10.85 2.88; C 9.49 10.70 3.06; C 9.02 9.59 2.34; C 10.15 8.97 1.66; Rh 13.23 1.27 0.89; C 12.15 0.79 2.69; C 12.21 2.22 2.61; C 10.88 2.71 2.21; C 10.03 1.56 2.01; C 10.83 0.34 2.20; Rh 2.16 0.38 1.52; C 5.61 -0.74 1.85; C 5.13 0.64 2.01; C 3.87 0.56 2.78; C 3.49 -0.82 2.86; C 4.58 -1.64 2.30"}}, {"copies": 4, "per_nm²": 2.2, "each_further_copy_eV": {"rev-vdW-DF2": 4.22, "r²SCAN+rVV10": 4.64, "optB88-vdW": 4.23, "RPBE": 5.79, "range": "1.57 eV, 33% of their mean size (0.42 eV without RPBE)", "signs": "agree"}, "mean_of_all_copies_eV": {"rev-vdW-DF2": 4.14, "r²SCAN+rVV10": 4.6, "optB88-vdW": 4.17, "RPBE": 5.86}, "in_rev-vdW-DF2": {"copies_by_their_bonds": {"C to 1 Rh; C to 2 Rh; Rh to 5 Rh": 2, "Rh to 5 Rh": 1, "C to 1 Rh (×3); Rh to 3 Rh": 1}, "bonds_to_the_slab_Å": {"C–Rh": "2.15 to 2.52", "Rh–Rh": "2.57 to 2.75"}, "to_the_nearest_other_copy_Å": "2.69 to 3.96", "contacts_of_bonding_length_between_copies": {"Rh–Rh": 3}, "mean_bader_charge_e": -0.07, "work_function_eV": 3.92, "largest_move_of_a_slab_atom_Å": 0.12, "structure_Å": "Rh 5.58 5.28 0.88; C 6.02 6.62 2.60; C 4.85 5.84 2.89; C 5.23 4.45 2.91; C 6.63 4.38 2.62; C 7.12 5.71 2.44; Rh 10.99 11.84 0.86; C 11.12 10.09 2.20; C 10.52 11.22 2.86; C 9.10 11.07 2.77; C 8.78 9.79 2.24; C 10.03 9.15 1.85; Rh 13.17 1.35 0.90; C 11.94 1.48 2.79; C 13.10 2.32 2.78; C 12.78 3.43 1.94; C 11.31 3.49 1.75; C 10.79 2.23 2.26; Rh 2.15 0.42 1.52; C 5.09 0.60 2.04; C 3.83 0.52 2.80; C 3.43 -0.86 2.84; C 4.52 -1.67 2.29; C 5.57 -0.78 1.87"}}, {"copies": 5, "per_nm²": 2.8, "each_further_copy_eV": {"rev-vdW-DF2": 4.7, "r²SCAN+rVV10": 5.14, "optB88-vdW": 4.55, "RPBE": 6.51, "range": "1.96 eV, 38% of their mean size (0.59 eV without RPBE)", "signs": "agree"}, "mean_of_all_copies_eV": {"rev-vdW-DF2": 4.25, "r²SCAN+rVV10": 4.71, "optB88-vdW": 4.25, "RPBE": 5.99}, "in_rev-vdW-DF2": {"copies_by_their_bonds": {"Rh to 5 Rh": 2, "C to 1 Rh (×2); Rh to 5 Rh": 1, "C to 1 Rh (×3); Rh to 5 Rh": 1, "Rh to 3 Rh": 1}, "bonds_to_the_slab_Å": {"C–Rh": "2.15 to 2.21", "Rh–Rh": "2.57 to 2.79"}, "to_the_nearest_other_copy_Å": "2.67 to 3.37", "contacts_of_bonding_length_between_copies": {"Rh–Rh": 3}, "mean_bader_charge_e": -0.02, "work_function_eV": 3.86, "largest_move_of_a_slab_atom_Å": 0.22, "structure_Å": "Rh 5.60 5.21 0.91; C 6.90 6.04 2.57; C 5.53 6.15 2.96; C 4.98 4.83 3.01; C 6.02 3.90 2.66; C 7.20 4.65 2.39; Rh 11.05 11.79 0.81; C 11.84 9.97 2.35; C 10.53 10.58 2.50; C 9.54 9.54 2.16; C 10.30 8.30 1.92; C 11.69 8.62 2.01; Rh 13.22 1.26 0.85; C 10.94 0.35 2.25; C 12.26 0.85 2.70; C 12.29 2.28 2.58; C 10.94 2.72 2.21; C 10.11 1.56 2.05; Rh 4.47 10.55 0.88; C 3.98 11.01 3.02; C 4.26 9.61 2.88; C 5.61 9.48 2.44; C 6.17 10.79 2.31; C 5.15 11.74 2.66; Rh 2.15 0.41 1.63; C 3.22 1.69 3.12; C 2.04 1.17 3.73; C 2.14 -0.25 3.76; C 3.39 -0.62 3.16; C 4.08 0.58 2.78"}}, {"copies": 6, "per_nm²": 3.4, "each_further_copy_eV": {"rev-vdW-DF2": 5.15, "r²SCAN+rVV10": 5.58, "optB88-vdW": 5.12, "RPBE": 7.16, "range": "2.04 eV, 35% of their mean size (0.46 eV without RPBE)", "signs": "agree"}, "mean_of_all_copies_eV": {"rev-vdW-DF2": 4.4, "r²SCAN+rVV10": 4.85, "optB88-vdW": 4.39, "RPBE": 6.19}, "in_rev-vdW-DF2": {"copies_by_their_bonds": {"Rh to 5 Rh": 3, "C to 2 Rh; H to 1 Rh; Rh to 5 Rh": 1, "C to 1 Rh (×3); Rh to 5 Rh": 1, "Rh to 3 Rh": 1}, "bonds_to_the_slab_Å": {"C–Rh": "2.11 to 2.38", "H–Rh": "1.85", "Rh–Rh": "2.61 to 2.79"}, "to_the_nearest_other_copy_Å": "2.68 to 3.33", "contacts_of_bonding_length_between_copies": {"Rh–Rh": 3}, "mean_bader_charge_e": -0.02, "work_function_eV": 3.78, "largest_move_of_a_slab_atom_Å": 0.17, "structure_Å": "Rh 5.60 5.21 0.93; C 6.95 6.09 2.54; C 5.60 6.13 3.00; C 5.11 4.79 3.06; C 6.17 3.91 2.66; C 7.30 4.72 2.34; Rh -1.29 6.47 0.92; C -0.19 5.23 2.38; C 0.59 6.42 2.21; C -0.18 7.53 2.66; C -1.43 7.04 3.15; C -1.44 5.62 2.97; Rh 11.02 11.85 0.87; C 11.05 10.83 2.92; C 9.74 10.63 3.48; C 9.10 9.62 2.79; C 9.97 9.12 1.73; C 11.22 9.91 1.85; Rh 13.17 1.31 0.89; C 10.86 0.16 2.19; C 12.14 0.70 2.69; C 12.09 2.12 2.67; C 10.74 2.53 2.25; C 9.99 1.33 1.98; Rh 4.45 10.55 0.86; C 3.77 10.91 2.97; C 4.07 9.51 2.79; C 5.46 9.41 2.44; C 6.01 10.73 2.42; C 4.96 11.66 2.74; Rh 2.13 0.50 1.65; C 3.42 1.88 2.85; C 2.16 1.74 3.51; C 2.02 0.37 3.89; C 3.18 -0.34 3.45; C 4.07 0.60 2.82"}}, {"copies": 7, "per_nm²": 3.9, "each_further_copy_eV": {"rev-vdW-DF2": 6.62, "r²SCAN+rVV10": 7.27, "optB88-vdW": 6.51, "RPBE": 8.85, "range": "2.34 eV, 32% of their mean size (0.76 eV without RPBE)", "signs": "agree"}, "mean_of_all_copies_eV": {"rev-vdW-DF2": 4.72, "r²SCAN+rVV10": 5.2, "optB88-vdW": 4.7, "RPBE": 6.57}, "in_rev-vdW-DF2": {"copies_by_their_bonds": {"Rh to 5 Rh": 3, "C to 2 Rh; H to 1 Rh; Rh to 5 Rh": 2, "C to 1 Rh (×3); Rh to 5 Rh": 1, "Rh to 3 Rh": 1}, "bonds_to_the_slab_Å": {"C–Rh": "2.10 to 2.48", "H–Rh": "1.87 to 1.92", "Rh–Rh": "2.58 to 2.76"}, "to_the_nearest_other_copy_Å": "2.69 to 3.09", "contacts_of_bonding_length_between_copies": {"Rh–Rh": 4}, "mean_bader_charge_e": -0.06, "work_function_eV": 3.95, "largest_move_of_a_slab_atom_Å": 0.16, "structure_Å": "Rh 12.59 3.97 0.80; C 11.24 4.59 3.54; C 12.48 4.90 2.84; C 12.14 5.80 1.78; C 10.67 6.01 1.80; C 10.19 5.26 2.96; Rh 4.56 10.59 0.88; C 3.17 11.34 3.58; C 4.36 11.70 2.84; C 3.95 12.49 1.73; C 2.47 12.62 1.77; C 2.06 11.88 2.97; Rh 13.17 1.33 0.92; C 14.14 -0.18 2.16; C 14.90 1.02 2.35; C 14.03 2.01 2.91; C 12.74 1.41 3.11; C 12.82 0.05 2.66; Rh 5.08 7.91 0.89; C 3.23 5.91 2.24; C 4.35 6.76 2.66; C 3.90 8.11 2.69; C 2.51 8.17 2.19; C 2.12 6.77 1.97; Rh 6.13 2.75 0.92; C 6.79 4.29 2.33; C 5.66 3.62 2.91; C 6.03 2.26 3.16; C 7.38 2.08 2.75; C 7.85 3.32 2.23; Rh 7.02 9.58 1.71; C 8.76 10.01 3.04; C 7.63 10.75 3.52; C 6.64 9.81 3.93; C 7.14 8.50 3.70; C 8.45 8.62 3.15; Rh -1.92 9.30 0.82; C -1.60 10.51 3.92; C -2.03 9.34 4.58; C -1.59 8.23 3.86; C -0.84 8.69 2.73; C -0.86 10.13 2.76"}}, {"copies": 8, "per_nm²": 4.5, "each_further_copy_eV": {"rev-vdW-DF2": 5.47, "r²SCAN+rVV10": 6.06, "optB88-vdW": 5.35, "RPBE": 7.57, "range": "2.22 eV, 36% of their mean size (0.71 eV without RPBE)", "signs": "agree"}, "mean_of_all_copies_eV": {"rev-vdW-DF2": 4.81, "r²SCAN+rVV10": 5.31, "optB88-vdW": 4.78, "RPBE": 6.69}, "in_rev-vdW-DF2": {"copies_by_their_bonds": {"C to 2 Rh; H to 1 Rh; Rh to 5 Rh": 2, "C to 1 Rh (×3); Rh to 5 Rh": 2, "Rh to 3 Rh": 2, "Rh to 5 Rh": 2}, "bonds_to_the_slab_Å": {"C–Rh": "2.14 to 2.54", "H–Rh": "1.94", "Rh–Rh": "2.54 to 2.79"}, "to_the_nearest_other_copy_Å": "2.56 to 3.12", "contacts_of_bonding_length_between_copies": {"Rh–Rh": 6}, "mean_bader_charge_e": -0.08, "work_function_eV": 4.29, "largest_move_of_a_slab_atom_Å": 0.16, "structure_Å": "Rh 12.64 3.99 0.87; C 11.30 4.64 3.64; C 12.49 4.99 2.89; C 12.09 5.84 1.82; C 10.62 5.99 1.87; C 10.20 5.24 3.06; Rh 4.56 10.59 0.87; C 3.21 11.24 3.64; C 4.41 11.59 2.89; C 4.01 12.45 1.82; C 2.53 12.59 1.87; C 2.12 11.84 3.06; Rh 13.20 1.30 0.87; C 11.39 -0.64 2.23; C 12.52 0.18 2.65; C 12.09 1.54 2.70; C 10.69 1.62 2.22; C 10.28 0.23 1.99; Rh 5.11 7.90 0.87; C 3.30 5.96 2.23; C 4.43 6.78 2.65; C 4.00 8.15 2.70; C 2.60 8.22 2.22; C 2.19 6.83 1.99; Rh 1.56 2.95 1.55; C 1.93 3.53 4.27; C 1.07 2.84 5.11; C 1.14 1.44 4.82; C 2.04 1.26 3.77; C 2.56 2.56 3.39; Rh 6.11 2.77 0.93; C 6.81 4.38 2.26; C 5.70 3.75 2.90; C 6.05 2.40 3.20; C 7.38 2.18 2.74; C 7.85 3.40 2.16; Rh 6.95 9.55 1.55; C 7.95 9.16 3.39; C 7.32 10.13 4.27; C 6.46 9.44 5.11; C 6.53 8.04 4.82; C 7.43 7.86 3.77; Rh -1.98 9.37 0.93; C -2.38 10.35 2.90; C -2.03 9.00 3.20; C -0.70 8.78 2.74; C -0.23 10.00 2.16; C -1.28 10.98 2.26"}}, {"copies": 9, "per_nm²": 5.1, "each_further_copy_eV": {"rev-vdW-DF2": 9.69, "r²SCAN+rVV10": 10.39, "optB88-vdW": 9.71, "RPBE": 11.66, "range": "1.97 eV, 19% of their mean size (0.70 eV without RPBE)", "signs": "agree"}, "mean_of_all_copies_eV": {"rev-vdW-DF2": 5.35, "r²SCAN+rVV10": 5.87, "optB88-vdW": 5.33, "RPBE": 7.25}, "in_rev-vdW-DF2": {"copies_by_their_bonds": {"Rh to 2 Rh": 2, "C to 1 Rh; Rh to 5 Rh": 2, "C to 2 Rh; H to 1 Rh; Rh to 5 Rh": 1, "C to 1 Rh (×3); Rh to 5 Rh": 1, "C to 1 Rh (×2); Rh to 5 Rh": 1, "Rh to 3 Rh": 1, "Rh to 5 Rh": 1}, "bonds_to_the_slab_Å": {"C–Rh": "2.12 to 2.41", "H–Rh": "1.86", "Rh–Rh": "2.54 to 3.14"}, "to_the_nearest_other_copy_Å": "2.08 to 2.71", "contacts_of_bonding_length_between_copies": {"Rh–Rh": 6, "C–Rh": 2}, "mean_bader_charge_e": -0.06, "work_function_eV": 4.13, "largest_move_of_a_slab_atom_Å": 0.25, "structure_Å": "Rh 5.11 8.01 0.80; C 5.41 9.28 2.56; C 4.85 10.00 1.47; C 3.37 10.11 1.64; C 3.09 9.45 2.94; C 4.32 8.92 3.47; Rh 13.19 1.24 0.88; C 12.54 0.00 2.63; C 11.99 1.31 2.67; C 10.62 1.28 2.15; C 10.31 -0.15 1.96; C 11.49 -0.92 2.22; Rh 6.11 2.63 0.82; C 8.30 4.03 1.50; C 7.34 5.15 1.35; C 6.08 4.63 1.94; C 6.38 3.49 2.75; C 7.64 3.01 2.32; Rh 1.85 2.52 1.83; C 2.10 3.01 4.09; C 1.47 1.74 3.93; C 2.36 0.89 3.20; C 3.54 1.64 2.91; C 3.36 2.96 3.44; Rh 9.20 8.35 2.36; C 9.48 8.74 4.59; C 8.10 8.86 4.31; C 7.64 7.59 3.82; C 8.74 6.69 3.81; C 9.89 7.40 4.26; Rh -2.12 9.29 1.01; C 0.09 10.44 1.54; C -1.20 11.10 1.83; C -1.88 10.38 2.85; C -1.13 9.17 3.10; C 0.02 9.19 2.29; Rh 3.19 7.43 2.42; C 3.06 6.09 4.09; C 4.21 6.10 4.97; C 3.91 6.91 6.06; C 2.58 7.41 5.91; C 2.04 6.90 4.73; Rh -0.56 3.90 1.06; C -2.18 5.58 1.93; C -2.00 4.50 2.88; C -0.65 4.42 3.27; C 0.09 5.38 2.51; C -0.84 6.07 1.68; Rh 4.03 13.32 0.92; C 2.95 12.71 3.70; C 2.92 13.50 4.83; C 4.25 14.01 5.06; C 5.08 13.55 4.05; C 4.29 12.76 3.11"}}], "denser_layers": "The search stopped once further copies bound over 3.5 eV more weakly than a lone one on PET-MAD. Beyond 8 in the cell further copies bind over 3.5 eV more weakly than a lone one in rev-vdW-DF2, so those rows are forced packings. A real layer may saturate well before that.", "unevenness": "In rev-vdW-DF2 these counts lie above patches of a thinner and a denser layer: 7 (0.58 eV a cell). Either the copies gather into islands, or the cell or the search missed a lower arrangement.", "whether_the_methods_agree_on_further_copies": {"margin_eV": 0.05, "on_each_member's_sign": {"agree": 9, "disagree": 0}, "on_each_pair's_order": {"agree": 34, "disagree": 1, "too_close_to_tell": 1}}, "run_times": ["a search for a fragment's layers with the learned potential PET-MAD (230 atoms): 11,315 s on 16 vCPUs (AMD EPYC).", "anneals by molecular dynamics, and relaxations with a learned potential, and not DFT, 9 runs (131 to 219 atoms): 110 to 129 s each on one shared H100.", "relaxations with a learned potential, and not DFT, 9 runs (131 to 219 atoms): 2 to 5 s each on one shared H100.", "rev-vdW-DF2 relaxation of a slab in our DFT code, 31 runs (120 to 219 atoms): 124 to 2,220 s each on 16 vCPUs (AMD EPYC, Intel Xeon).", "rev-vdW-DF2 single point on a slab in our DFT code, with a search for lower electronic states, 11 runs (120 to 219 atoms): 92 to 1,115 s each on 16 vCPUs (AMD EPYC).", "r²SCAN+rVV10 single point on a slab in our DFT code, with a search for lower electronic states, 10 runs (120 to 219 atoms): 231 to 520 s each on 16 vCPUs (AMD EPYC, Intel Xeon).", "optB88-vdW single point on a slab in our DFT code, with a search for lower electronic states, 10 runs (120 to 219 atoms): 96 to 328 s each on 16 vCPUs (AMD EPYC, Intel Xeon).", "RPBE single point on a slab in our DFT code, with a search for lower electronic states, 10 runs (120 to 219 atoms): 72 to 203 s each on 16 vCPUs (AMD EPYC)."]}